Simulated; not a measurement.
{"formula": "Be2TeSe", "space_group": "P-4m2", "property": "electric field gradients and quadrupole couplings", "method": {"name": "r²SCAN", "program": "dft", "known_error": "In our tests on 74 crystals, 83 quadrupole couplings of various elements lay typically 10% from the measured ones, and within 25% four times in five, though small ones can be far off."}, "notes": ["The gradients are for atoms at rest. Vzz is the tensor's principal value of largest size. A coupling is the size of eQVzz/h, for the isotope's tabulated quadrupole moment Q (Stone, IAEA, INDC(NDS)-0833, 2021).", "Spin–orbit coupling is left out, which can move the gradients at and beside Te. In our tests it moved some heavy elements' by next to nothing, and Bi's in Bi₂Se₃ by over half.", "The remaining notes are on the crystal's structure and ground state.", "The gap in r²SCAN is typically 20 to 30% too narrow, by our tests.", "With spin–orbit coupling a gap in r²SCAN is usually too narrow, so it needn't be nearer the real one than the gap without."], "structure": {"cell": {"a": 3.834, "c": 5.407}, "sites": [["Be", "2g", 0, 0.5, 0.2705], ["Te", "1a", 0, 0, 0], ["Se", "1c", 0.5, 0.5, 0.5]], "relaxed_in": "r²SCAN", "starting_structure": "a calculated one from the Open Quantum Materials Database"}, "values": {"sites": {"Be": {"Vzz_1e21_V_per_m2": -0.04, "asymmetry": 0.12, "Vzz_axis": "at right angles to c", "isotope": "9Be", "quadrupole_coupling_size_MHz": 0.051, "highest_NQR_line_MHz": 0.026}, "Te": {"Vzz_1e21_V_per_m2": 4.92, "asymmetry": 0.0}, "Se": {"Vzz_1e21_V_per_m2": -3.7, "asymmetry": 0.0}}}, "ground_state": {"method": "r²SCAN", "program": "dft", "energy_above_hull_meV_per_atom": 42, "magnetic_order": "none"}, "notes_on_the_results": {"notes": ["Among the atoms of Be, Vzz lies along 2 different directions."]}, "run_times": {"this_property": ["r²SCAN single point with electric field gradients (4 atoms, 490 k-points): 5 s on 4 vCPUs (AMD EPYC)."]}}